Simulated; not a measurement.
{"formula": "Zr5SiSb3", "space_group": "P6_3/mcm", "property": "Mössbauer parameters", "of": {"nucleus": "121Sb"}, "method": {"name": "r²SCAN", "program": "dft", "known_error": "In our tests its isomer shifts missed 16 measured ones by 0.5 mm/s on average, and its quadrupole couplings missed 83 measured ones of various elements, three of them Sb's, by 10% in the median."}, "notes": ["The parameters are for atoms at rest. Velocities are for the γ ray of 37.13 keV. The coupling is eQVzz, for the ground level's tabulated quadrupole moment Q of −543 mb (Stone, IAEA, INDC(NDS)-0833, 2021).", "The isomer shift is against InSb, from the density at the nucleus by a straight line that is fitted to the measured shifts of 16 sites. In our tests that line put InSb itself at +0.47 mm/s, and not at zero. How well it ranks similar crystals hasn't been tested.", "Spin–orbit coupling is left out, which can move the gradients at and beside Sb. In our tests it moved some heavy elements' by next to nothing, and Bi's in Bi₂Se₃ by over half.", "Where the asymmetry is near 1, the signs and Vzz's axis say little."], "values": {"sites": {"Sb": {"isomer_shift_mm_per_s": 1.83, "quadrupole_coupling_mm_per_s": 3.38, "Vzz_1e21_V_per_m2": 7.7, "asymmetry": 1.0}}}, "structure": {"cell": {"a": 8.642, "c": 5.837}, "sites": [["Zr", "4d", "1/3", "2/3", 0], ["Zr", "6g", 0.26, 0, 0.25], ["Si", "2b", 0, 0, 0], ["Sb", "6g", 0.6047, 0, 0.25]], "relaxed_in": "r²SCAN", "starting_structure": "a calculated one from the Materials Project"}, "ground_state": {"method": "r²SCAN", "program": "dft", "energy_above_hull_meV_per_atom": 0, "magnetic_order": "none"}, "notes_on_the_results": {"notes": ["At Sb the asymmetry is so near 1 that the quadrupole coupling and Vzz have no sign.", "By Löwdin's projections, Sb's valence shell holds 1.48 s and 3.63 p electrons, of which the p orbital along the axis of Vzz holds 1.18 electrons, and the two across it 1.22 each on average. These counts move charge from anions to cations, so they compare only between sites with like neighbours, and to about 0.03 electron. In our tests an imbalance of under 0.2 electron followed the gradient poorly. In a few test crystals an s electron was worth about −19 mm/s of shift, and a p electron +1."]}, "run_times": {"this_property": ["r²SCAN single point with electric field gradients, 2 runs (18 atoms): 12 s (324 k-points) and 16 s (704 k-points) on 16 vCPUs (AMD EPYC).", "r²SCAN single point (18 atoms, 324 k-points): 18 s on 16 vCPUs (AMD EPYC).", "Together these used 12 vCPU-minutes."]}}